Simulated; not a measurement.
{"formula": "BaMg2GaSi", "space_group": "I4mm", "property": "orbital make-up of the electronic states", "method": {"name": "r²SCAN, with Löwdin's projections of the states", "program": "our DFT code", "known_error": "In our tests on 61 crystals, our DFT code and VASP agreed within 0.05 eV on a centre and 1 point on a share nine times in ten, but another choice of orbitals often changes a share by 10 to 60% of itself, and typically moves a centre by 0.1 eV, or by 0.3 for an early metal's d and 0.7 for a metal's p."}, "notes": ["Our DFT code projects the states on free atoms' orbitals, made orthogonal by Löwdin's method, and our own script averages over energy, so counts and shares are approximate.", "A shell's centre is the mean energy of the middle 80% of its filled states, over all its element's atoms, and its marks are the means around their 10% and 90% points. Its count includes its share of the bonds, so a formally empty shell has one too.", "Energies are from the Fermi level, and states are counted down to −17 eV. A shell may have gaps between its marks, so its centre is a mean and needn't be a level. Weight in a distant band can pull a mark far out, and the centre too.", "Densities of states are of both spins, and are converged to about 5%, except beside narrow peaks and in dips. Those at the Fermi level are averaged over about 0.1 eV, so beside a steep edge they take in its tail.", "The rest of the states lies in shells that aren't named, such as most elements' outer s, or in no orbital, as between the atoms. Most metals' empty p shells aren't projected on, so their neighbours' counts and shares take in part of that weight.", "The empty d shell of Ba is projected on for the shares, and not for the counts.", "The d shell of Ba is wide enough to take in part of the neighbours' states, so its weight at the Fermi level can be too high.", "These states are calculated without spin–orbit coupling, which would split Ba 5p."], "structure": {"cell": {"a": 4.644, "c": 11.496}, "sites": [["Ba", "2a", 0, 0, 0], ["Mg", "4b", 0, 0.5, 0.2453], ["Ga", "2a", 0, 0, 0.3877], ["Si", "2a", 0, 0, 0.6071]], "relaxed_in": "r²SCAN", "starting_structure": "a calculated one from the Open Quantum Materials Database"}, "values": {"filled_shells": {"Ba 5p": {"electrons_per_atom": 6.0, "centre_eV": -13.58, "lower_mark_eV": -13.7, "upper_mark_eV": -13.0}, "Ga 4s": {"electrons_per_atom": 1.5, "centre_eV": -6.22, "lower_mark_eV": -8.1, "upper_mark_eV": -2.8}, "Ga 4p": {"electrons_per_atom": 3.3, "centre_eV": -1.79, "lower_mark_eV": -5.5, "upper_mark_eV": -0.3}, "Si 3p": {"electrons_per_atom": 4.0, "centre_eV": -2.11, "lower_mark_eV": -4.6, "upper_mark_eV": -0.8}}, "states_at_the_fermi_level_per_eV_per_atom": 0.3, "mean_states_per_eV_per_atom_in_ranges_from_the_fermi_level": {"−1.5 to 0 eV": 0.52, "−0.3 to 0 eV": 0.35, "0 to 0.3 eV": 0.3, "0 to 1.5 eV": 0.35}, "shares_at_the_fermi_level_percent": {"Ga 4p": 46, "Ba 5d": 24, "Si 3p": 16, "Ga 4s": 1, "the rest": 13}, "states_at_the_fermi_level_per_eV_per_atom_of_its_element": {"Ba 5d": 0.36, "Ga 4s": 0.016, "Ga 4p": 0.69, "Si 3p": 0.25}}, "ground_state": {"method": "r²SCAN", "program": "our DFT code", "energy_above_hull_meV_per_atom": 0, "magnetic_order": "none"}, "notes_on_the_results": {"notes": ["Within 1.5 eV of the Fermi level the density of states, per eV and atom and averaged over about 0.1 eV, is highest (0.89) at −1.35 eV. It stays above half of that from −2.18 to −0.78 eV, which reaches beyond those 1.5 eV. Within 1.5 eV of the Fermi level it is lowest (0.21) at +0.45 eV."]}, "run_times": {"this_property": ["Our DFT code, r²SCAN single point with density of states, 2 runs (5 atoms, 8×8×8 k-mesh, 15×15×15 k-mesh for the density of states): 43 to 52 s each on 4 vCPUs (AMD EPYC).", "Of these, the runs added for the analysis of the shells (methods run: r²SCAN) used 2.9 vCPU-minutes.", "Of these, the runs added for the analysis of the Fermi level (methods run: r²SCAN) used 3.5 vCPU-minutes.", "A calculation may also rest on runs that weren't added for it."]}}